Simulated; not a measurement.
{"material": "Ca3Pb", "space_group": "Pm-3m (221)", "method": "Plane-wave PAW DFT in our DFT code, on a perfect, fully ordered crystal, which may really be disordered, or stable only at another pressure or temperature. The main method, r²SCAN, relaxed it at 0 K within its space group, and searched its primitive cell for a lower electronic or magnetic state. Its Fermi surface is in r²SCAN, PBEsol, LAK (the meta-GGA of Lebeda, Aschebrock and Kümmel), HSE06 and r²SCAN with spin–orbit coupling, all from that structure and any moments, with no further search. Spin–orbit coupling is left out unless it's named. The interpolated bands were cut into sheets at a row of energies, for a thermal mean at 295 K, and Chambers's formula was summed over the electrons' semiclassical orbits on them, without magnetic breakdown. Except in any section on phonons, the scattering isn't calculated. Every state is assumed to have either the same mean free path λ or the same relaxation time, whose size then cancels from the weak-field Hall coefficient. The Hall tensors for assumed scattering in r²SCAN, PBEsol, LAK and r²SCAN with spin–orbit coupling, at 295 K, and any bands' parts of them, come instead from further runs, in which our own code summed the weak-field limit of Chambers's formula over the sheets' triangles, with no orbits. Those sheets were cut at the usual accuracy.", "definitions": "The Hall tensor R is that of E = (R B) × J, and is negative for electrons. Its mean is a third of its trace. The Hall density is 1/|eR|, from that mean, and counts the carriers only for a single round pocket. ρλ is the resistivity times an equal path, and its mean is that of the mean conductivity. The Hall mobility is the size of the mean R over the mean resistivity, so in an anisotropic metal it mixes directions. It's left out where the anisotropy is extreme, or puts it above the mobility for every choice of axes. The ballistic conductance is per area of the named plane. x lies along a, y in the plane of a and b, and z at right angles to both.", "tests": "Our tests, as shares of a Hall tensor's largest component (or of 0.5e-10 m³/C, if that is more), for assumed scattering: in the main method, finer meshes and sheets moved about 4,000 metals' tensors at 0 K by a median 0.3%, about one in 100 by over 10%, and the worst by 56%. Our own sum over the triangles stands in for the orbits where the usual sheets failed, where ρλ differs over tenfold between directions, or where the tensors at 0 and 295 K lie very far apart. In PBEsol, VASP with BoltzTraP2 repeated 131 cells of up to 8 atoms within a median 2.5% for equal paths and 5% for equal times, though a tenth were over about 20% off, and the worst 73%. The finer settings moved the mean transverse magnetoresistance at 100 T nm by a median 0.3% of itself and up to 20%, where it's over 0.001%. HSE06's k-mesh is twice as coarse as the others', and neither it nor the phonons' meshes were tested.", "lab_check": "Our Hall coefficients missed their lab check, which was fixed beforehand for equal paths. In 15 nonmagnetic compounds at room temperature, two of them silicides and none an aluminide, the main method's differed from the measured ones by a median 59%, with one sign wrong, and 5 of 14 elements' signs were wrong too. For equal times the compounds' differed by 57%, with no sign wrong. With the phonons' own scattering they differed by 39%, with no sign wrong, in the 14 that gave a value. Most of the measurements are of films or were read off figures, and three doubtful ones were left out. Other studies of three of our worst misses, which we looked for only afterwards, differ from those used by up to tenfold and lie nearer to ours, so these figures may overstate our errors up to twofold.", "series": ["The Ca–Pb system: Hall coefficients", "Crystals in Pm-3m with 1 Pb and 3 X in the primitive cell: Hall coefficients"], "doubts": ["Some of these results are doubtful; see the notes after them."], "with_the_phonons'_scattering": {"method": "The linearised Boltzmann equation was solved at 295 K, at each functional's own 0 K lattice and without spin–orbit coupling, with harmonic phonons and their couplings from density-functional perturbation theory. It leaves out thermal expansion, anharmonicity, defects and all other scattering. The mean free path is ρλ over the resistivity, averaged over three axes.", "no_result": {"r²SCAN": "Its harmonic phonons have imaginary modes, of up to 6.6i meV, beside which the scattering has no converged value.", "PBEsol": "Its harmonic phonons have imaginary modes, of up to 6.1i meV, beside which the scattering has no converged value.", "RPBE": "Its harmonic phonons have imaginary modes, of up to 6.2i meV, beside which the scattering has no converged value."}}, "Hall_coefficient_at_295_K_for_assumed_scattering_1e-10_m3_C": {"r²SCAN": {"equal_mean_free_paths": -176.0, "equal_relaxation_times": -579.0}, "PBEsol": {"equal_mean_free_paths": 25.7, "equal_relaxation_times": -70.1}, "LAK": {"equal_mean_free_paths": -108.0, "equal_relaxation_times": -281.0}, "r²SCAN with spin–orbit coupling": {"equal_mean_free_paths": -15.3, "equal_relaxation_times": -48.3}}, "no_result": {"HSE06": "It has a gap, or at least no Fermi surface that could be resolved at 0 K."}, "its_mean_for_equal_paths": {"sign": "The methods disagree on its sign.", "range_across_methods_1e-10_m3_C": 202.0, "as_percent_of_their_mean_size": 250.0, "equal_times_give_the_opposite_sign_in": ["PBEsol"]}, "from_that_mean": {"r²SCAN": {"sign": "as of electrons", "Hall_density_1e22_per_cm3": 0.0354, "Hall_density_per_atom": 0.0114, "Hall_mobility_for_each_nm_of_path_cm2_V_s": 3.15}, "LAK": {"sign": "as of electrons", "Hall_density_1e22_per_cm3": 0.0579, "Hall_density_per_atom": 0.0186, "Hall_mobility_for_each_nm_of_path_cm2_V_s": 2.45}, "r²SCAN with spin–orbit coupling": {"sign": "as of electrons", "Hall_density_1e22_per_cm3": 0.408, "Hall_density_per_atom": 0.131, "Hall_mobility_for_each_nm_of_path_cm2_V_s": 0.872}}, "by_band_in_r²SCAN_for_equal_paths": {"about": "The bands near the Fermi level, upwards in energy, but for those with next to no part. Two that a screw axis sticks together on a face of the zone count as one.", "bands": [{"percent_of_the_conductivity": 0.5, "part_of_the_mean_Hall_coefficient_1e-10_m3_C": 12.7}, {"percent_of_the_conductivity": 2.5, "part_of_the_mean_Hall_coefficient_1e-10_m3_C": 38.2}, {"percent_of_the_conductivity": 43.5, "part_of_the_mean_Hall_coefficient_1e-10_m3_C": 363.0}, {"percent_of_the_conductivity": 35.5, "part_of_the_mean_Hall_coefficient_1e-10_m3_C": -358.0}, {"percent_of_the_conductivity": 18.0, "part_of_the_mean_Hall_coefficient_1e-10_m3_C": -232.0}]}, "magnetoresistance": {"about": "The rise of the resistivity in a field, in % and to no finer than 0.001, for equal paths. It depends only on the field times the path. A mean is over fields and currents along x, y and z. These values have no lab check.", "transverse_mean": {"r²SCAN": {"100 T nm": 9.9, "1000 T nm": 240.0}, "PBEsol": {"100 T nm": 5.2, "1000 T nm": 150.0}, "LAK": {"100 T nm": 8.3, "1000 T nm": 240.0}, "r²SCAN with spin–orbit coupling": {"100 T nm": 4.0, "1000 T nm": 150.0}}, "longitudinal_mean": {"r²SCAN": {"100 T nm": 5.7, "1000 T nm": 30.0}, "PBEsol": {"100 T nm": 2.9, "1000 T nm": 23.0}, "LAK": {"100 T nm": 3.7, "1000 T nm": 14.0}, "r²SCAN with spin–orbit coupling": {"100 T nm": 1.5, "1000 T nm": 9.3}}}, "Fermi_surface": {"r²SCAN": {"rho_lambda_1e-16_ohm_m2": 559.0, "mean_speed_1e5_m_s": 2.59, "ballistic_conductance_1e15_S_m2": {"(001)": 0.0132, "(110)": 0.0135, "(111)": 0.0136}}, "PBEsol": {"rho_lambda_1e-16_ohm_m2": 101.0, "mean_speed_1e5_m_s": 3.51, "ballistic_conductance_1e15_S_m2": {"(001)": 0.0732, "(110)": 0.0739, "(111)": 0.075}}, "LAK": {"rho_lambda_1e-16_ohm_m2": 441.0, "mean_speed_1e5_m_s": 2.77, "ballistic_conductance_1e15_S_m2": {"(001)": 0.0164, "(110)": 0.0172, "(111)": 0.0174}}, "r²SCAN with spin–orbit coupling": {"rho_lambda_1e-16_ohm_m2": 175.0, "mean_speed_1e5_m_s": 3.56, "ballistic_conductance_1e15_S_m2": {"(001)": 0.042, "(110)": 0.0424, "(111)": 0.0436}}}, "at_0_K": {"Hall_coefficient_1e-10_m3_C": {"r²SCAN": {"equal_mean_free_paths": 8230.0, "equal_relaxation_times": 2670.0}, "PBEsol": {"equal_mean_free_paths": 67.8, "equal_relaxation_times": -57.3}, "LAK": {"equal_mean_free_paths": 64.8, "equal_relaxation_times": -313.0}, "HSE06": "It has a gap, or at least no Fermi surface that could be resolved at 0 K.", "r²SCAN with spin–orbit coupling": {"equal_mean_free_paths": -14.2, "equal_relaxation_times": -41.6}}, "largest_change_of_a_component_with_finer_meshes_and_sheets_in_r²SCAN": {"equal_mean_free_paths": {"1e-10_m3_C": 73.0, "percent_of_the_largest_component": 0.9}, "equal_relaxation_times": {"1e-10_m3_C": 46.0, "percent_of_the_largest_component": 1.7}}}, "second_code": {"method": "VASP 6.6.1's PBEsol bands on the same structure, interpolated by BoltzTraP2 and summed at 295 K by our own code. That interpolation converges slowly where bands cross, so its values on a coarser mesh are given too.", "Hall_coefficient_1e-10_m3_C_from_1330_distinct_k_points": {"equal_mean_free_paths": 24.9, "equal_relaxation_times": -80.0}, "Hall_coefficient_1e-10_m3_C_from_560_distinct_k_points": {"equal_mean_free_paths": 25.0, "equal_relaxation_times": -81.8}, "largest_difference_from_dft's_PBEsol_as_percent_of_its_largest_component": {"equal_mean_free_paths": 3.2, "equal_relaxation_times": 14.0}}, "copper_calculated_likewise": {"Hall_coefficient_at_295_K_1e-10_m3_C": {"with_the_phonons'_scattering": {"r²SCAN": -0.399, "PBEsol": -0.389, "RPBE": -0.477}, "equal_mean_free_paths": {"r²SCAN": -0.357, "PBEsol": -0.358, "LAK": -0.35, "HSE06": -0.375}, "equal_relaxation_times": {"r²SCAN": -0.452, "PBEsol": -0.453, "LAK": -0.444, "HSE06": -0.472}}, "transverse_magnetoresistance_at_100_T_nm_percent": {"r²SCAN": 0.027, "PBEsol": 0.027, "LAK": 0.027, "HSE06": 0.028}}, "structure_in_r²SCAN": {"conventional_cell": {"lengths_A": [5.0413, 5.0413, 5.0413], "angles_deg": [90.0, 90.0, 90.0]}, "primitive_vectors_A": [[5.0413, 0.0, 0.0], [0.0, 5.0413, 0.0], [0.0, 0.0, 5.0413]], "fractional_sites": [["Ca", 0.0, 0.5, 0.5], ["Ca", 0.5, 0.0, 0.5], ["Ca", 0.5, 0.5, 0.0], ["Pb", 0.0, 0.0, 0.0]]}, "notes_on_the_results": {"doubts": ["In r²SCAN, LAK and r²SCAN with spin–orbit coupling its Fermi surface is small, so a slight shift of its bands or slight doping could change these values greatly.", "It has a gap, or nearly one, in HSE06, so it may be no metal. A hybrid's coarse mesh can open a false gap.", "Its lattice has imaginary harmonic phonons at 295 K in r²SCAN, PBEsol and RPBE, of up to 6.6i meV. Whether the real crystal keeps this structure wasn't calculated.", "In r²SCAN its bands' parts of the mean Hall coefficient for equal paths nearly cancel, so unequal scattering could change even its sign."]}, "run_times": ["r²SCAN relaxation of the crystal, with a search for lower electronic states, in our DFT code (4 atoms): 21 s on 32 vCPUs (AMD EPYC).", "r²SCAN Fermi sheets at 295 K, with their orbits in a magnetic field, in our DFT code (4 atoms): 69 s on 16 vCPUs (Intel Xeon).", "r²SCAN Fermi sheets at 0 K, with their orbits in a magnetic field, in our DFT code, 2 runs (4 atoms): 5 to 15 s each on 16 vCPUs (AMD EPYC, AMD EPYC 9755).", "PBEsol Fermi sheets at 295 K, with their orbits in a magnetic field, in our DFT code (4 atoms): 178 s on 16 vCPUs (Intel Xeon).", "PBEsol Fermi sheets at 0 K, with their orbits in a magnetic field, in our DFT code (4 atoms): 8 s on 16 vCPUs (Intel Xeon).", "LAK Fermi sheets at 295 K, with their orbits in a magnetic field, in our DFT code (4 atoms): 91 s on 16 vCPUs (Intel Xeon).", "LAK Fermi sheets at 0 K, with their orbits in a magnetic field, in our DFT code (4 atoms): 11 s on 16 vCPUs (Intel Xeon).", "HSE06 Fermi sheets at 295 K, with their orbits in a magnetic field, in our DFT code (4 atoms): 37 s on 16 vCPUs (Intel Xeon).", "HSE06 Fermi sheets at 0 K, with their orbits in a magnetic field, in our DFT code (4 atoms): 17 s on 16 vCPUs (Intel Xeon).", "r²SCAN with spin–orbit coupling Fermi sheets at 295 K, with their orbits in a magnetic field, in our DFT code (4 atoms): 66 s on 16 vCPUs (Intel Xeon).", "r²SCAN with spin–orbit coupling Fermi sheets at 0 K, with their orbits in a magnetic field, in our DFT code (4 atoms): 18 s on 16 vCPUs (AMD EPYC).", "r²SCAN phonons and their Hall coefficient, in our DFT code (4 atoms): 1,739 s on 32 vCPUs (Intel Xeon).", "PBEsol relaxation of the crystal, with a search for lower electronic states, in our DFT code (4 atoms): 18 s on 32 vCPUs (AMD EPYC).", "PBEsol phonons and their Hall coefficient, in our DFT code (4 atoms): 325 s on 32 vCPUs (Intel Xeon).", "RPBE relaxation of the crystal, with a search for lower electronic states, in our DFT code (4 atoms): 47 s on 32 vCPUs (Intel Xeon).", "RPBE phonons and their Hall coefficient, in our DFT code (4 atoms): 1,203 s on 32 vCPUs (AMD EPYC 9755).", "r²SCAN Fermi sheets at 295 K, for the sum over their triangles, in our DFT code (4 atoms): 32 s on 16 vCPUs (AMD EPYC).", "PBEsol Fermi sheets at 295 K, for the sum over their triangles, in our DFT code (4 atoms): 29 s on 16 vCPUs (AMD EPYC).", "LAK Fermi sheets at 295 K, for the sum over their triangles, in our DFT code (4 atoms): 48 s on 16 vCPUs (AMD EPYC).", "r²SCAN with spin–orbit coupling Fermi sheets at 295 K, for the sum over their triangles, in our DFT code (4 atoms): 41 s on 16 vCPUs (Intel Xeon)."]}